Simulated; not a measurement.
{"formula": "VRh2Pt4", "space_group": "C2/m", "property": "electric field gradients and quadrupole couplings", "method": {"name": "r²SCAN", "program": "our DFT code", "known_error": "In our tests on 74 crystals, none a known magnet or with a U, 83 quadrupole couplings lay typically 10% from the measured ones, but small ones can be far off, and in four salts with nearly degenerate d orbitals Fe's Mössbauer splittings were mostly 1.6 to 3 times too large."}, "notes": ["The gradients are for atoms at rest. Vzz is the tensor's principal value of largest size. A coupling is the size of eQVzz/h, for the isotope's tabulated quadrupole moment Q (Stone, IAEA, INDC(NDS)-0833, 2021). A site's number counts its element's sites in the structure's order. The gradients are calculated with harder PAW data than usual, which can change the gradients at elements other than Pt by about a tenth.", "Spin–orbit coupling is left out, which can move the gradients at and beside Pt. In our tests it moved some heavy elements' by next to nothing, and Bi's in Bi₂Se₃ by over half.", "The gradients are those of the magnetic state, whose order, uneven filling of the orbitals or slight distortion can give a site a gradient or an asymmetry that the structure's symmetry forbids. Where it makes a site's atoms differ, the largest is given. An NQR line leaves out the hyperfine field of that order, which would split it."], "caution": "Some of these results are doubtful; see the notes after them.", "values": {"sites": {"V": {"Vzz_1e21_V_per_m2": 0.64, "asymmetry": 0.44, "isotope": "51V", "quadrupole_coupling_size_MHz": 0.811, "highest_NQR_line_MHz": 0.17}, "Rh": {"Vzz_1e21_V_per_m2": -1.77, "asymmetry": 0.39}}}, "structure": {"cell": {"a": 8.627, "b": 3.851, "c": 6.165, "beta": 98.61}, "sites": [["V", "2a", 0, 0, 0], ["Rh", "4i", 0.2876, 0, 0.8701], ["Pt", "4i", 0.146, 0, 0.4176], ["Pt", "4i", 0.4337, 0, 0.2773]], "relaxed_in": "r²SCAN", "starting_structure": "a calculated one from the Alexandria database"}, "ground_state": {"method": "r²SCAN", "program": "our DFT code", "energy_above_hull_meV_per_atom": 50, "magnetic_order": "ferrimagnetic", "kind_of_order_is_decided_in_this_method": false}, "notes_on_the_results": {"notes": ["By Löwdin's projections, Pt1's d orbitals hold 8.92 electrons, and dxy + dx²−y² − (dxz + dyz)/2 − dz² is −0.01, with z along the axis of Vzz; Pt2's d orbitals hold 8.90 electrons, and dxy + dx²−y² − (dxz + dyz)/2 − dz² is +0.02, with z along the axis of Vzz. These counts move charge from anions to cations, so they compare only between sites with like neighbours, and to about 0.03 electron. A positive imbalance makes Vzz more positive, but uneven p orbitals, which aren't counted, often outweigh it.", "The gradient at Pt1 and Pt2 is what is left of large parts that cancel. In our repeats of gradients over 0.3 × 10²¹ V/m² that passed our other checks, our DFT code's and VASP's sizes differed by over a quarter at 3 of 36 sites of Pd and 12 of 55 of Pt.", "At V and Rh, a coarser mesh of k-points may change the gradient by up to a quarter, or by 0.04 × 10²¹ V/m² where it is small.", "The remaining notes are on the crystal's structure and ground state.", "The magnetic order is undecided, since the lowest states are too close to rank with confidence. DFT often gives a metal weak moments that the real one lacks, so this one's may not be real."]}, "run_times": {"this_property": ["Our DFT code, r²SCAN single point with electric field gradients, 2 runs (7 atoms, spin-polarised, 800 eV cutoff): 5.7 min (1,944 k-points) and 7.8 min (4,032 k-points) on 16 vCPUs (AMD EPYC).", "Our DFT code, r²SCAN single point (7 atoms, 972 k-points, spin-polarised): 2.3 min on 16 vCPUs (AMD EPYC).", "Together these used 4.2 vCPU-hours."]}}